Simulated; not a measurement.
{"formula": "(NH3OH)C3H2O2N9", "space_group": "P1", "property": "orbital make-up of the electronic states", "method": {"name": "r²SCAN+rVV10, with Löwdin's projections of the states", "program": "our DFT code", "known_error": "In our tests on 61 crystals, our DFT code and VASP agreed within 0.05 eV on a centre and 1 point on a share nine times in ten, but another choice of orbitals often changes a share by 10 to 60% of itself, and typically moves a centre by 0.1 eV, or by 0.3 for an early metal's d and 0.7 for a metal's p."}, "notes": ["Our DFT code projects the states on free atoms' orbitals, made orthogonal by Löwdin's method, and our own script averages over energy, so counts and shares are approximate.", "A shell's centre is the mean energy of the middle 80% of its filled states, over all its element's atoms, and its marks are the means around their 10% and 90% points. Its count includes its share of the bonds, so a formally empty shell has one too.", "Energies are from the valence-band top, and states are counted down to −12 eV. A shell may have gaps between its marks, so its centre is a mean and needn't be a level. Weight in a distant band can pull a mark far out, and the centre too.", "The shares of the highest filled and the lowest empty state are means over any states that are degenerate with them. Those within 0.3 eV can differ, since a flatter band nearby can outweigh that state.", "The rest of the states lies in shells that aren't named, such as most elements' outer s, or in no orbital, as between the atoms."], "caution": "Some of these results are doubtful; see the notes after them.", "structure": {"cell": {"a": 3.946, "b": 6.889, "c": 7.733, "alpha": 78.14, "beta": 78.09, "gamma": 80.63}, "sites": [["C", "1a", 0, 0, 0], ["C", "1a", 0.125, 0.4405, 0.6806], ["C", "1a", 0.7435, 0.3743, 0.9254], ["H", "1a", 0.3002, 0.7335, 0.9759], ["H", "1a", 0.5504, 0.0633, 0.5801], ["H", "1a", 0.6631, 0.9814, 0.3828], ["H", "1a", 0.8398, 0.8516, 0.5638], ["H", "1a", 0.9357, 0.2449, 0.4027], ["H", "1a", 0.9607, 0.7292, 0.1631], ["O", "1a", 0.0339, 0.1053, 0.4488], ["O", "1a", 0.3823, 0.7138, 0.4137], ["O", "1a", 0.8034, 0.4882, 0.3273], ["N", "1a", 0.0254, 0.2915, 0.8174], ["N", "1a", 0.0969, 0.8078, 0.052], ["N", "1a", 0.1686, 0.0986, 0.8484], ["N", "1a", 0.4095, 0.3938, 0.5588], ["N", "1a", 0.5246, 0.5387, 0.4323], ["N", "1a", 0.5912, 0.2672, 0.0787], ["N", "1a", 0.6672, 0.5664, 0.8575], ["N", "1a", 0.7181, 0.0835, 0.1182], ["N", "1a", 0.7508, 0.9935, 0.4971], ["N", "1a", 0.9019, 0.608, 0.7065]], "relaxed_in": "r²SCAN+rVV10", "starting_structure": "a measured one from the Crystallography Open Database"}, "values": {"filled_shells": {"C 2p": {"electrons_per_atom": 1.8, "centre_eV": -6.51, "lower_mark_eV": -10.5, "upper_mark_eV": -1.6}, "H 1s": {"electrons_per_atom": 0.4, "centre_eV": -8.06, "lower_mark_eV": -9.9, "upper_mark_eV": -4.0}, "O 2p": {"electrons_per_atom": 4.5, "centre_eV": -4.04, "lower_mark_eV": -9.0, "upper_mark_eV": -1.4}, "N 2p": {"electrons_per_atom": 3.1, "centre_eV": -5.52, "lower_mark_eV": -9.7, "upper_mark_eV": -1.1}}, "shares_within_0.3_eV_of_the_valence_band_top_percent": {"N 2p": 76, "O 2p": 13, "C 2p": 10, "the rest": 2}, "shares_within_0.3_eV_of_the_conduction_band_bottom_percent": {"N 2p": 95, "C 2p": 2, "O 2p": 1, "the rest": 2}, "shares_of_the_highest_filled_state_percent": {"N 2p": 78, "O 2p": 12, "C 2p": 9, "the rest": 1}, "shares_of_the_lowest_empty_state_percent": {"N 2p": 94, "C 2p": 2, "O 2p": 2, "the rest": 2}}, "ground_state": {"method": "r²SCAN+rVV10", "program": "our DFT code", "energy_above_hull_meV_per_atom": 481, "magnetic_order": "none"}, "notes_on_the_results": {"notes": ["What a shell has below the lowest energy that is counted, as in the 2s bands of N, O and F, is left out, so its count can be short. That limit may run through a band here, so the marks and centres of C 2p may depend on it.", "The remaining notes are on the crystal's structure and ground state.", "In our tests on crystals of molecules, so narrow a gap in r²SCAN+rVV10 was typically 25 to 40% narrower than HSE06's, which may itself be too narrow."]}, "run_times": {"this_property": ["Our DFT code, r²SCAN+rVV10 single point with density of states (22 atoms, 112 k-points, 1,080-point k-mesh for the density of states): 85 s on 16 vCPUs (AMD EPYC)."]}}